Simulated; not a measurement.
{"formula": "AgGa7", "space_group": "Fm-3m", "property": "optical response and colour of a metal", "method": {"name": "r²SCAN", "program": "dft", "known_error": "In our tests on 21 metals, its reflectance near 633 nm missed the measured one by 4 percentage points in the median, but by 19 to 28 in copper, TiN and AuAl₂, and in an earlier test by 38 in VN."}, "notes": ["The spectrum is that of independent particles, without local fields or spin–orbit coupling. The free electrons' damping isn't calculated, but taken as 0.1 eV. The transitions between bands are smeared by 0.1 eV, and their lifetimes, which would smooth peaks and dips, are left out.", "A reflectance is a flat surface's at normal incidence, and the colour is that of its mirror reflection in daylight. They and ε are means over polarisations. The film is free-standing and has that mean ε, and the sunlight is AM1.5G. The sphere is far smaller than the wavelength, and a value for a range is a mean over photon energy.", "The lowest plasmon is taken as the first energy at which ε₁ rises through zero with an ε₂ under 2, or under 5 if that zero is sharp. The strongest peak of energy loss can lie far higher. Over 8 eV ε₁ often grazes zero, so the plasmon can be many eV wide, and another zero could have counted. Its energy hasn't been tested against measurement."], "values": {"unscreened_plasma_energy_of_free_electrons_eV": 9.35, "lowest_plasmon_eV": 13.62, "interband_onset_eV": null, "reflectance_percent": {"450 nm": 91, "550 nm": 91, "633 nm": 90, "650 nm": 90}, "permittivity_at_633_nm": {"ε1": -55, "ε2": 23}, "interband_ε2": {"0.5 eV": 176, "0.75 eV": 125, "1 eV": 75, "1.25 eV": 65, "1.5 eV": 50, "2 eV": 20, "3 eV": 5.6, "5 eV": 1.6}, "plasmonic_quality_−ε1/ε2_at_633_nm": 2.4, "colour_CIELAB": {"L*": 97, "a*": 0, "b*": 0, "C*": 0}, "sunlight_absorbed_by_an_opaque_piece_percent": 9, "daylight_through_a_10_nm_film_percent": 9, "absorption_of_a_small_sphere_in_water_um2_per_um3": {"400 to 700 nm": 2.6, "700 to 1350 nm": 0.82}, "mean_interband_ε2_from_800_to_2500_nm": 91}, "structure": {"cell": {"a": 8.255}, "sites": [["Ag", "4a", 0, 0, 0], ["Ga", "4b", 0.5, 0.5, 0.5], ["Ga", "24d", 0, 0.25, 0.25]], "relaxed_in": "r²SCAN", "starting_structure": "a calculated one from the Alexandria database"}, "ground_state": {"method": "r²SCAN", "program": "dft", "energy_above_hull_meV_per_atom": 127, "magnetic_order": "none"}, "notes_on_the_results": {"notes": ["With the transitions between bands, the lowest plasmon lies at 13.62 eV, where the mean ε₁ rises through zero and ε₂, with the free electrons' part, is 0.19.", "The mean ε₂ of the transitions between bands is already over 1 at 0.3 eV, the lowest energy that is looked at, so no onset is given. A clear window, in which it stays under 1 just above the plasmon, is looked for only where the plasmon lies under 5 eV.", "The absorption of a small sphere of it in water has no strong, clear peak between 0.5 and 5 eV, but rises to 46 μm² per μm³ by 5 eV. The sphere's plasmon needs ε₁ near −3.5 and a small ε₂."]}, "run_times": {"this_property": ["r²SCAN single point with independent-particle optics (8 atoms, 432 k-points, 100 bands, k·p interpolation between the k-points): 42 s on 4 vCPUs (AMD EPYC)."]}}